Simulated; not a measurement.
{"formula": "Ti2Ni2In", "space_group": "P4/mbm", "property": "electric field gradients and quadrupole couplings", "method": {"name": "r²SCAN", "program": "our DFT code", "known_error": "In our tests on 74 crystals, 83 quadrupole couplings of various elements lay typically 10% from the measured ones, and within 25% four times in five, though small ones can be far off."}, "notes": ["The gradients are for atoms at rest. Vzz is the tensor's principal value of largest size. A coupling is the size of eQVzz/h, for the isotope's tabulated quadrupole moment Q (Stone, IAEA, INDC(NDS)-0833, 2021).", "Spin–orbit coupling is left out, which can move the gradients at and beside In. In our tests it moved some heavy elements' by next to nothing, and Bi's in Bi₂Se₃ by over half.", "The gradient at Ni is less sure than the known error says. In our repeats of gradients over 0.3 × 10²¹ V/m² that passed our other checks, our DFT code's and VASP's sizes differed by over a quarter at 17 of 48 sites of Ni and 12 of 44 of Ir, against 4% of all others."], "caution": "Some of these results are doubtful; see the notes after them.", "structure": {"cell": {"a": 6.933, "c": 3.065}, "sites": [["Ti", "4g", 0.164, 0.664, 0], ["Ni", "4h", 0.3738, 0.8738, 0.5], ["In", "2b", 0, 0, 0.5]], "relaxed_in": "r²SCAN", "starting_structure": "a calculated one from the Alexandria database"}, "values": {"sites": {"Ti": {"Vzz_1e21_V_per_m2": 3.53, "asymmetry": 0.43, "isotope": "49Ti", "quadrupole_coupling_size_MHz": 21.1, "highest_NQR_line_MHz": 4.43}, "Ni": {"Vzz_1e21_V_per_m2": -3.31, "asymmetry": 0.88, "isotope": "61Ni", "quadrupole_coupling_size_MHz": 12.9, "highest_NQR_line_MHz": 7.26}, "In": {"Vzz_1e21_V_per_m2": 11.6, "asymmetry": 0.0, "Vzz_axis": "along c", "isotope": "115In", "quadrupole_coupling_size_MHz": 217, "highest_NQR_line_MHz": 36.2}}}, "ground_state": {"method": "r²SCAN", "program": "our DFT code", "energy_above_hull_meV_per_atom": 0, "magnetic_order": "none"}, "notes_on_the_results": {"notes": ["By Löwdin's projections, In's p orbital along the axis of Vzz holds 0.78 electrons, and the two across it 1.00 each on average. These counts move charge from anions to cations, so they compare only between sites with like neighbours, and to about 0.03 electron. In our tests such counts followed large changes of a gradient, but not always those of about 10%.", "At Ti and Ni, a coarser mesh of k-points may change the gradient by up to a quarter, or by 0.04 × 10²¹ V/m² where it is small.", "Where the asymmetry is near 1, Vzz's sign and axis say little."]}, "run_times": {"this_property": ["Our DFT code, r²SCAN single point with electric field gradients (10 atoms, 2,592 k-points): 22 s on 16 vCPUs (AMD EPYC).", "Our DFT code, r²SCAN single point with electric field gradients (10 atoms, 1,274 k-points): 43 s on 4 vCPUs (AMD EPYC).", "Our DFT code, r²SCAN single point (10 atoms, 550 k-points): 31 s on 4 vCPUs (AMD EPYC).", "Together these used 11 vCPU-minutes."]}}